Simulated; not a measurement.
{"material": "amorphous La₀.₈Ta₀.₂O₁.₇ on Si", "family": "amorphous insulators on silicon, germanium and other cubic channels", "design": {"channel": "Si", "host": "La", "guest": "Ta", "share": 0.2, "nitrogen": 0}, "what": "one cell of amorphous La₀.₈Ta₀.₂O₁.₇", "formula": "La27Ta7O58", "method": "Quenched from the melt with the learned potential PET-MAD, which also gave the vibrations, and relaxed with its cell in r²SCAN (our DFT code). The gap with vibrations is from one snapshot, so its difference from the gap at rest is noisy. A gap is at Γ. It passes over one filled level for every 20 anions, and up to as many empty ones that are spread over fewer than ten atoms. The optical permittivity is from r²SCAN in VASP.", "check_against_measurements": {"summary": "This method failed its check, against internal photoemission from one group on 12 channels and photoemission from seven groups on silicon. Between channels, a change in the insulator's conduction edge over the channel's valence edge was 0.68 eV off (root mean square), where 0.5 was allowed and predicting no change gives 0.70. A change of insulator was 0.69 eV off for electrons, against 0.64, and 0.87 for holes, against 0.92. Without silica, both were about twice as far off as predicting no change. Against internal photoemission, the conduction edges of insulators other than silica lay 0.5 eV too low on silicon, on average, and 0.5 eV too high on germanium. Barriers for holes were 0.7 eV too high on average, and Al₂O₃'s and HfO₂'s on silicon 0.9 to 2.3 eV too high. Nine of the alloy channels weren't compared, SiGe among them. The channel's gap, which the barrier for electrons subtracts, is unchecked, as are the density, the permittivity and the bonds.", "properties": {}}, "caveats": ["By our own rule, a cell is partly crystallised if its cations' strongest Bragg peak is over half a perfect crystal's. Glassy ones have 0.15 to 0.4 of it, and some lie between.", "The hybrid's gaps of these glasses can miss those of real films by about 2 eV either way. Silica's is 9.9 eV against a measured 8.9 (Afanas'ev and Stesmans, 2000)."], "quench_ps": 14.1, "partly_crystallised": false, "density_g_cm3": 6.485, "optical_permittivity_zz": 4.101, "gap_ev": {"r2scan": 4.062, "hse06": 5.113, "dielectric_dependent_pbe0": 5.805, "dielectric_dependent_pbe0_with_vibrations": 5.492}, "cations": {"La": {"anions_around": 6.963, "median_bond_angstrom": 2.497}, "Ta": {"anions_around": 5.143, "median_bond_angstrom": 1.942}}, "largest_force_left_ev_angstrom": 0.029, "structure_from_learned_potential": {"lattice_angstrom": [[11.524, 0.0, 0.0], [0.0, 11.524, 0.0], [0.0, 0.0, 11.524]], "sites_fractional": [["La", 0.6105, 0.4223, 0.657], ["La", 0.2598, 0.8743, 0.9625], ["O", 0.6619, 0.2591, 0.547], ["O", 0.8442, 0.5056, 0.3702], ["La", 0.8023, 0.2929, 0.4076], ["O", 0.7016, 0.9931, 0.5589], ["Ta", 0.7869, 0.1329, 0.1662], ["O", 0.8388, 0.9708, 0.1789], ["La", 0.057, 0.6125, 0.9487], ["Ta", 0.2498, 0.3737, 0.3852], ["O", 0.8198, 0.7787, 0.7321], ["O", 0.972, 0.4497, 0.0471], ["La", 0.535, 0.9253, 0.9845], ["O", 0.9843, 0.5971, 0.7456], ["O", 0.4024, 0.0875, 0.9725], ["O", 0.653, 0.5936, 0.2185], ["O", 0.0012, 0.9459, 0.3807], ["La", 0.6284, 0.8485, 0.6799], ["O", 0.1545, 0.7464, 0.0844], ["O", 0.1858, 0.9721, 0.8052], ["Ta", 0.1112, 0.8274, 0.4373], ["O", 0.0365, 0.7176, 0.3111], ["O", 0.3871, 0.3227, 0.0771], ["O", 0.7197, 0.1197, 0.3241], ["O", 0.7156, 0.7312, 0.4439], ["O", 0.8136, 0.5618, 0.9033], ["O", 0.3933, 0.3732, 0.8562], ["O", 0.1651, 0.4117, 0.5238], ["O", 0.4201, 0.5072, 0.6508], ["O", 0.9343, 0.0148, 0.7828], ["La", 0.3941, 0.6662, 0.7934], ["La", 0.8115, 0.3549, 0.9712], ["Ta", 0.8153, 0.6162, 0.7497], ["La", 0.7761, 0.1386, 0.6994], ["La", 0.0287, 0.316, 0.1789], ["La", 0.8307, 0.936, 0.9441], ["O", 0.3593, 0.0008, 0.4348], ["O", 0.4139, 0.7311, 0.3145], ["O", 0.3546, 0.4797, 0.3115], ["Ta", 0.2668, 0.3845, 0.9675], ["O", 0.1407, 0.2029, 0.6726], ["La", 0.4058, 0.6228, 0.4886], ["La", 0.7681, 0.9266, 0.3817], ["O", 0.4277, 0.1468, 0.6534], ["O", 0.2388, 0.5233, 0.0406], ["O", 0.173, 0.2623, 0.031], ["O", 0.1503, 0.0135, 0.0636], ["O", 0.6742, 0.2941, 0.8011], ["O", 0.1512, 0.9322, 0.56], ["La", 0.314, 0.1372, 0.1471], ["La", 0.3123, 0.3131, 0.671], ["O", 0.1227, 0.468, 0.3027], ["O", 0.7812, 0.3023, 0.1887], ["O", 0.6142, 0.4081, 0.0296], ["O", 0.8076, 0.4976, 0.6319], ["O", 0.1648, 0.4019, 0.8348], ["O", 0.9126, 0.1648, 0.0554], ["O", 0.9527, 0.1903, 0.3195], ["O", 0.9207, 0.2647, 0.819], ["La", 0.0369, 0.8905, 0.1715], ["O", 0.2177, 0.8648, 0.3061], ["O", 0.6711, 0.9915, 0.8217], ["La", 0.5209, 0.1365, 0.4516], ["La", 0.3338, 0.9718, 0.6588], ["Ta", 0.4058, 0.8939, 0.3152], ["O", 0.4411, 0.7775, 0.6042], ["O", 0.639, 0.6245, 0.7567], ["O", 0.2079, 0.6799, 0.4581], ["O", 0.2062, 0.7213, 0.8265], ["O", 0.372, 0.3088, 0.4737], ["La", 0.0778, 0.1306, 0.8742], ["O", 0.5608, 0.9319, 0.3446], ["La", 0.0215, 0.5727, 0.4568], ["O", 0.3956, 0.9396, 0.1594], ["La", 0.0103, 0.3722, 0.6903], ["O", 0.5967, 0.4977, 0.44], ["O", 0.1946, 0.2372, 0.3146], ["O", 0.4377, 0.8761, 0.8121], ["O", 0.9205, 0.2321, 0.5602], ["La", 0.231, 0.6434, 0.2302], ["La", 0.5289, 0.2376, 0.9306], ["Ta", 0.7066, 0.5902, 0.3684], ["La", 0.6336, 0.6231, 0.0085], ["O", 0.6963, 0.8075, 0.0082], ["La", 0.5266, 0.3868, 0.2119], ["O", 0.6709, 0.1116, 0.0557], ["O", 0.0003, 0.7531, 0.5402], ["O", 0.4772, 0.2104, 0.2672], ["O", 0.4596, 0.713, 0.9798], ["La", 0.0709, 0.1257, 0.4736], ["O", 0.9825, 0.81, 0.9389], ["La", 0.038, 0.8348, 0.733]]}, "structure_after_r2scan": {"lattice_angstrom": [[11.532, 0.264, 0.12], [0.264, 11.376, -0.408], [0.12, -0.408, 11.626]], "sites_fractional": [["La", 0.6155, 0.4227, 0.6599], ["La", 0.2555, 0.8678, 0.9695], ["O", 0.6623, 0.255, 0.5461], ["O", 0.863, 0.4898, 0.3524], ["La", 0.8042, 0.2912, 0.4147], ["O", 0.7, 0.9875, 0.5553], ["Ta", 0.7888, 0.1375, 0.171], ["O", 0.8377, 0.9671, 0.1723], ["La", 0.0534, 0.6124, 0.9532], ["Ta", 0.2523, 0.3713, 0.387], ["O", 0.8171, 0.7801, 0.7424], ["O", 0.962, 0.4532, 0.0516], ["La", 0.5298, 0.9255, 0.9966], ["O", 0.9861, 0.5953, 0.7482], ["O", 0.3968, 0.0802, 0.9669], ["O", 0.6578, 0.5851, 0.209], ["O", 0.9932, 0.9535, 0.3977], ["La", 0.6277, 0.8551, 0.6832], ["O", 0.1508, 0.7518, 0.0929], ["O", 0.1864, 0.9698, 0.8136], ["Ta", 0.1059, 0.8281, 0.4441], ["O", 0.037, 0.7212, 0.3161], ["O", 0.3904, 0.3167, 0.0666], ["O", 0.7151, 0.12, 0.3273], ["O", 0.73, 0.7227, 0.4294], ["O", 0.8105, 0.5573, 0.8996], ["O", 0.3952, 0.3819, 0.8547], ["O", 0.159, 0.4168, 0.524], ["O", 0.4249, 0.5094, 0.6409], ["O", 0.9339, 0.012, 0.789], ["La", 0.4026, 0.6704, 0.7869], ["La", 0.8045, 0.3512, 0.9717], ["Ta", 0.815, 0.6157, 0.7532], ["La", 0.7872, 0.1319, 0.6928], ["La", 0.0235, 0.3318, 0.1821], ["La", 0.8225, 0.9386, 0.943], ["O", 0.3598, 0.0096, 0.4471], ["O", 0.4111, 0.7317, 0.3104], ["O", 0.3597, 0.4719, 0.3194], ["Ta", 0.27, 0.3835, 0.9698], ["O", 0.1575, 0.1942, 0.6608], ["La", 0.417, 0.6239, 0.4792], ["La", 0.7666, 0.9213, 0.3751], ["O", 0.4343, 0.1613, 0.6959], ["O", 0.2328, 0.5257, 0.0472], ["O", 0.1718, 0.2687, 0.033], ["O", 0.1452, 0.0213, 0.0699], ["O", 0.6811, 0.2908, 0.7935], ["O", 0.1556, 0.9334, 0.5675], ["La", 0.3122, 0.1447, 0.1432], ["La", 0.3117, 0.3276, 0.6747], ["O", 0.129, 0.4698, 0.3049], ["O", 0.7465, 0.3079, 0.1976], ["O", 0.6096, 0.4098, 0.0142], ["O", 0.8167, 0.4921, 0.6289], ["O", 0.1638, 0.3959, 0.8402], ["O", 0.9026, 0.1677, 0.0455], ["O", 0.9332, 0.1856, 0.281], ["O", 0.925, 0.2654, 0.8147], ["La", 0.0382, 0.9087, 0.1829], ["O", 0.2148, 0.8754, 0.3193], ["O", 0.6647, 0.0133, 0.8193], ["La", 0.5236, 0.1374, 0.4416], ["La", 0.3328, 0.9864, 0.6745], ["Ta", 0.3987, 0.8973, 0.3175], ["O", 0.4472, 0.7799, 0.6011], ["O", 0.6387, 0.6253, 0.7554], ["O", 0.2102, 0.6819, 0.4572], ["O", 0.2071, 0.7127, 0.8301], ["O", 0.3638, 0.2957, 0.4784], ["La", 0.0711, 0.1328, 0.8875], ["O", 0.5566, 0.9304, 0.3364], ["La", 0.0193, 0.5746, 0.46], ["O", 0.3853, 0.941, 0.1648], ["La", 0.0115, 0.3711, 0.6926], ["O", 0.616, 0.4901, 0.4307], ["O", 0.1892, 0.2357, 0.3144], ["O", 0.4465, 0.876, 0.8122], ["O", 0.9331, 0.2271, 0.5522], ["La", 0.2291, 0.6432, 0.2341], ["La", 0.5251, 0.2133, 0.8931], ["Ta", 0.7201, 0.5774, 0.3523], ["La", 0.6257, 0.6209, 0.0082], ["O", 0.6916, 0.8041, 0.9921], ["La", 0.5383, 0.3723, 0.1974], ["O", 0.6696, 0.1081, 0.0623], ["O", 0.9976, 0.7598, 0.5473], ["O", 0.4669, 0.2076, 0.2663], ["O", 0.4518, 0.72, 0.9819], ["La", 0.0979, 0.1216, 0.4788], ["O", 0.9843, 0.8131, 0.9421], ["La", 0.0431, 0.8285, 0.7402]]}, "run_times": ["r²SCAN and HSE06 on the channel's crystal in our DFT code (8 atoms): 26 s on 16 vCPUs (Intel Xeon).", "melt, quench and vibrations of the glass with PET-MAD, 6 runs (92 atoms): 777 to 932 s each on 4 vCPUs (Intel Xeon).", "r²SCAN relaxation of the glass in our DFT code, 6 runs (92 atoms): 192 to 1,017 s each on 16 vCPUs (AMD EPYC, Intel Xeon).", "levels of the glass in our DFT code, once with HSE06 and twice with dielectric-dependent PBE0, 6 runs (92 atoms): 218 to 322 s each on 16 vCPUs (AMD EPYC).", "melt and quench of the insulator on the channel with PET-MAD, 10 runs (212 atoms): 1,022 to 1,381 s each on 16 vCPUs (AMD EPYC).", "r²SCAN relaxation of the stack in our DFT code, 10 runs (212 atoms): 130 to 277 s each on 16 vCPUs (AMD EPYC, Intel Xeon)."]}